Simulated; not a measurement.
{"formula": "AgInGeS4", "space_group": "I-4", "property": "lattice thermal conductivity", "of": {"temperature_K": 300}, "method": {"name": "the phonons' Boltzmann equation with three-phonon, four-phonon and isotope scattering, and wave-like tunnelling between branches, on forces from r²SCAN+rVV10", "program": "The DFT code, phono3py 4.13 and FourPhonon 1.3, with our own scripts for the force constants", "known_error": "In our test of r²SCAN near 300 K on 44 crystals that are bonded in three dimensions, it lay typically 13% above single crystals' measured values and 50% above polycrystals', and one in ten was off by a factor of 2."}, "notes": ["The crystal is taken as perfectly ordered, and any mixing of its elements on one kind of site, as in a solid solution, would usually lower the conductivity, and greatly if their masses differ widely.", "The conductivity is a mean over directions, for the perfect lattice as it is at 0 K, whether or not that survives to this temperature.", "The force constants were fitted to the forces in 206 randomly displaced supercells, with Born charges found by perturbation theory with r²SCAN.", "The strongest bonds set the cubic forces' share, which says little of a loosely held atom.", "The carriers' medians are weighted by the heat that each mode carries, and that of the free path needn't be the product of the other two. These medians follow whichever modes still carry the heat, so more scattering can raise them.", "Branches are counted from the lowest at each wavevector.", "The phonons' mesh has 1,694 wavevectors, and a listed mode's share of the heat is that of all its equivalent wavevectors together. The modes nearest Γ also stand for the longer waves that the mesh misses, so their shares, and those of the lowest frequencies, depend on the mesh. The four-phonon rates are sampled at random, so the lifetime and share of a mode that is scattered mostly that way can be far off.", "Tunnelling between branches is in the conductivity, and is left out of the shares of the heat and of the medians.", "Wavevectors q are in the reciprocal axes of the conventional cell.", "The remaining notes are on the crystal's structure and ground state.", "r²SCAN+rVV10 puts Cu's and Ag's filled d levels too high, so such a compound's gap is typically 0.6 to 1.1 eV too narrow, and can close."], "structure": {"cell": {"a": 5.84, "c": 9.918}, "sites": [["Ag", "2a", 0, 0, 0], ["In", "2b", 0, 0, 0.5], ["Ge", "2c", 0, 0.5, 0.25], ["S", "8g", 0.232, 0.2601, 0.3579]], "relaxed_in": "r²SCAN+rVV10", "starting_structure": "a calculated one from the Alexandria database"}, "values": {"conductivity_W_per_m_K": 1.9, "conductivity_by_axis_W_per_m_K": {"a": 1.8, "b": 1.8, "c": 2.0}, "isotopically_pure_conductivity_W_per_m_K": 1.9, "conductivity_in_100_nm_grains_W_per_m_K": 1.2, "conductivity_by_axis_within_one_100_nm_grain_W_per_m_K": {"a": 1.2, "b": 1.2, "c": 1.4}, "frequency_below_which_heat_is_carried_in_100_nm_grains_cm-1": {"50%": 35, "90%": 81}, "percent_of_heat_by_the_lowest_three_branches_in_100_nm_grains": 70, "lattice_thermal_diffusivity_mm2_per_s": 1.2, "isochoric_heat_capacity_MJ_per_m3_K": 1.55, "heat_carriers": {"median_free_path_nm": 40, "median_speed_km_per_s": 1.7, "median_lifetime_ps": 21, "percent_of_heat_capacity_that_carries_half_the_heat": 0.82}, "frequency_below_which_heat_is_carried_cm-1": {"50%": 27, "90%": 75}, "percent_of_heat_by_frequency_cm-1": {"0 to 10": 8, "10 to 20": 24, "20 to 30": 22, "30 to 40": 18, "40 to 50": 6, "50 to 60": 2, "60 to 70": 5, "70 to 80": 8, "80 to 90": 3, "over 90": 4}, "percent_of_heat_by_branch": {"1": 35, "2": 23, "3": 21, "4": 2, "5": 4, "6": 10, "7 to 21": 4}, "modes_that_carry_the_most_heat": [{"branch": 3, "at": "q = (1/11, 0, 0)", "equivalent_wavevectors": 4, "frequency_cm-1": 18, "speed_km_per_s": 3.4, "lifetime_ps": 68, "percent_of_heat": 4.7}, {"branch": 1, "at": "q = (1/11, 0, 0)", "equivalent_wavevectors": 4, "frequency_cm-1": 8, "speed_km_per_s": 1.6, "lifetime_ps": 270, "percent_of_heat": 4.2}, {"branch": 3, "at": "q = (0, 0, 1/7)", "equivalent_wavevectors": 2, "frequency_cm-1": 17, "speed_km_per_s": 3.5, "lifetime_ps": 110, "percent_of_heat": 3.6}, {"branch": 3, "at": "q = (1/11, 0, 1/7)", "equivalent_wavevectors": 8, "frequency_cm-1": 27, "speed_km_per_s": 3.5, "lifetime_ps": 24, "percent_of_heat": 2.9}, {"branch": 1, "at": "q = (1/11, 0, 1/7)", "equivalent_wavevectors": 8, "frequency_cm-1": 10, "speed_km_per_s": 1.4, "lifetime_ps": 140, "percent_of_heat": 2.6}, {"branch": 2, "at": "q = (1/11, 0, 1/7)", "equivalent_wavevectors": 8, "frequency_cm-1": 16, "speed_km_per_s": 2.1, "lifetime_ps": 48, "percent_of_heat": 2.2}, {"branch": 1, "at": "q = (1/11, 1/11, 1/7)", "equivalent_wavevectors": 8, "frequency_cm-1": 12, "speed_km_per_s": 1.6, "lifetime_ps": 88, "percent_of_heat": 2.1}, {"branch": 3, "at": "q = (1/11, 1/11, 0)", "equivalent_wavevectors": 4, "frequency_cm-1": 24, "speed_km_per_s": 3.1, "lifetime_ps": 39, "percent_of_heat": 2.0}], "heat_capacity_weighted_anharmonic_linewidth_percent_of_frequency": 2.3, "cubic_forces_at_classical_thermal_displacements_percent_of_harmonic": 19, "four_phonon_percent_of_heat_carrying_phonons_scattering": 24, "tunnelling_percent_of_conductivity": 4}, "ground_state": {"method": "r²SCAN+rVV10", "program": "dft", "energy_above_hull_meV_per_atom": 4, "magnetic_order": "none"}, "notes_on_the_results": {"notes": ["The conductivity would be 36% higher without four-phonon scattering, and unchanged in the relaxation-time approximation.", "Our own correction for the longest sound waves, which phono3py's mesh samples poorly, gives 12% of the conductivity.", "The grains' walls are taken to scatter every phonon. The conductivity in grains includes 0.07 W/(m K) of tunnelling, which was calculated again with the walls' scattering added to the modes' widths. The values by axis within one grain include tunnelling.", "Tunnelling isn't calculated again for the mean values without four-phonon scattering and with one isotope of each element, but is held at 0.07 W/(m K).", "By the fitted force constants, the lowest optical mode at Γ is 52 cm⁻¹, moving the atoms mostly perpendicular to c, with 53% of its kinetic energy on Ag and 31% on S; and the lowest mode of the waves that double the cell, at q = (1/2, 0, 1/2), is 34 cm⁻¹, with 37% of its kinetic energy on Ag, 26% on In, 23% on S and 14% on Ge. Under 40 cm⁻¹ the fit can be off by tens of cm⁻¹, and can hide a weak instability. A mode can be low because its atoms are heavy, so these shares needn't show which atom is held most loosely.", "A separate calculation of its harmonic spectrum, by frozen waves, found no imaginary mode at its own wavevectors."]}, "run_times": {"this_property": ["Drawing of randomly displaced supercells: 1 s on 4 vCPUs (AMD EPYC).", "r²SCAN+rVV10 single point, 152 runs: from 6 s (28 atoms, 12 k-points) to 16 s (35 atoms, 16 k-points) on 16 vCPUs (AMD EPYC), summing to 24 min.", "r²SCAN+rVV10 single point, 58 runs: from 10 s (21 atoms, 12 k-points) to 21 s (28 atoms, 2×2×2 k-mesh) on 4 vCPUs (AMD EPYC), summing to 15 min.", "r²SCAN DFPT permittivity and Born charges with their ground state (7 atoms, 5×5×5 k-mesh, further k-points of its own for the field's response): 15 s on 16 vCPUs (AMD EPYC).", "phono3py and FourPhonon, phonon Boltzmann transport with three-phonon scattering and randomly sampled four-phonon processes, after a fit of force constants to given forces (7 atoms, 1,694 three-phonon q-points): 5.5 min on 16 vCPUs (AMD EPYC).", "Together these used 9.0 vCPU-hours."]}}